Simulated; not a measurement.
{"title": "The residual resistivity of NiSi (MnP type) with Ge on sites of Si, 3.1 for each 100 of all its sites, which is 6% of its Si sites", "composition, at.%": {"Ni": 50.0, "Si": 46.9, "Ge": 3.1}, "the perfect crystal": "NiSi (MnP type), Pnma (62)", "series": ["The residual resistivity of NiSi (MnP type) with Ge on sites of Si", "The residual resistivity of NiSi (MnP type) with defects, about 3 for each 100 of all the crystal's sites", "The residual resistivity of silicides with Ge on sites of Si, about 3 for each 100 of all the crystal's sites"], "method": "The Kubo–Greenwood formula, summed by our own script on the levels and velocities of plane-wave PAW DFT in VASP 6.6.1, in r²SCAN, PBEsol and LDA, all on structures that PBEsol relaxed at 400 eV on 2×2×2 k-points. Each method has one self-consistent run on each cell, on 8 other inequivalent k-points, at 400 eV, with a Gaussian smearing of 0.1 eV and the PBE PAW datasets Si, Ni and Ge. These cells have no spin, since PBEsol, begun with parallel moments, had kept none over 0.15 μB by the end of its relaxation, though its iterations can lose weak ones. A periodic cell conducts perfectly by itself, so each one's conductivity, as a mean over directions, was summed with an added scattering rate η of 0.1 to 0.5 eV (a Lorentzian's half width), and fitted to 1/(ρ + aη) + cη. The result is the cells' mean ρ, and the extrapolation is our own. The atoms are at rest, so it leaves out phonons, as well as grain boundaries, surfaces, spin–orbit coupling and localisation beyond the cell.", "structures found by": "Three supercells of different shapes each had 96 Ni and 96 Si sites. In each, 6 random Si atoms were replaced by Ge. Each cell was shaken and relaxed on the learned potential PET-MAD, and PBEsol then relaxed its atoms and its cell. The disorder is frozen in, and wasn't annealed. We didn't calculate whether the crystal would hold so much, or would hold it in this form, so a real film may instead have other defects, clusters or a second phase.", "our tests": "We compared about 680 of our results with about 3 defects for each 100 sites, in PBEsol, with the dilute limit by another method and program, which they needn't match exactly. In hosts with ample carriers, about 530 defects with no spin gave a median of 0.99 times that limit, with four fifths between 0.78 and 1.22 times, and all between 0.3 and 2.5. Another 70 weak scatterers, whose limit is under 5 µΩ·cm, gave 0.8 to 2.3 times, and 34 that were run with spin 0.2 to 1.9. In semimetals and other hosts with few carriers, 46 gave 0.1 to 3.3 times. That leaves out the cases that we call unresolved and ten whose guests lay in another place, and no larger amount was compared. The functionals share these errors, so their spread is no bound on them.", "lab check": "This method narrowly passed its lab check on crystals. r²SCAN (or PBEsol, for three with moments) was off by a factor of 1.32 on average, where our limit for passing is 1.35, against the measured residual resistivities of 21 crystals with 2 to 26% of vacancies or solutes. It gave 0.6 to 1.3 times the measured value, but 3.5 times for one nitride whose perfect crystal is unstable. It put in the right order all ten pairs that differ only in amount, and whose measured values differ by over 20%. None had interstitials or exchanged atoms, and none was of NiAl, TiN, Ru, Mo, Rh or Ir.", "doubts": ["Some of these results are doubtful; see the notes after them."], "the methods' range, as % of their mean": 0, "each element's rough share of the states at the Fermi level within the atoms' spheres, in r²SCAN, %": {"Ni": 80, "Si": 18, "Ge": 2}, "the first cell": {"vectors, Å": [[-0.001, 6.64, -11.142], [-10.309, -6.633, -5.568], [-10.307, 6.633, 5.566]], "atoms, Å": [["Si", -14.54, 0.83, -5.11], ["Si", -13.81, 2.49, -2.34], ["Si", -11.22, 2.48, -0.48], ["Si", -11.97, 0.83, -3.25], ["Si", -14.53, 0.84, 0.45], ["Si", -13.8, 9.12, -7.9], ["Si", -11.23, 9.13, -6.04], ["Si", -11.95, 7.46, -8.81], ["Si", -14.53, 4.14, -10.68], ["Si", -13.79, 5.81, -7.88], ["Si", -11.24, 5.82, -6.02], ["Si", -11.97, 4.16, -8.83], ["Si", -14.53, 4.15, -5.09], ["Si", -13.81, 5.8, -2.33], ["Si", -11.24, 5.83, -0.46], ["Si", -11.96, 4.15, -3.27], ["Si", -3.5, -0.82, -2.31], ["Si", -11.24, 12.45, -6.05], ["Si", -11.96, 4.15, 2.31], ["Si", -14.53, 7.46, -5.1], ["Si", -3.5, 2.49, -7.89], ["Si", -11.24, 9.11, -0.46], ["Si", -11.96, 7.47, -3.25], ["Si", -9.4, -2.47, -5.11], ["Si", -8.65, -0.84, -2.32], ["Si", -6.06, 5.79, -11.6], ["Si", -6.8, -2.49, -3.24], ["Si", -9.4, 0.84, -10.67], ["Si", -6.07, 2.49, -6.04], ["Si", -6.79, 0.83, -8.83], ["Si", -9.38, 0.83, -5.11], ["Si", -6.08, 2.5, -0.46], ["Si", -6.8, 0.83, -3.25], ["Si", -9.37, 0.82, 0.46], ["Si", -8.67, 9.13, -7.89], ["Si", -6.08, 9.11, -6.03], ["Si", -9.4, 4.14, -10.69], ["Si", -8.67, 5.8, -7.89], ["Si", -6.07, 5.83, -6.03], ["Si", -6.79, 4.16, -8.82], ["Si", -9.38, 4.15, -5.11], ["Si", -8.65, 5.82, -2.33], ["Si", -6.07, 5.82, -0.46], ["Si", -6.79, 4.16, -3.26], ["Si", -9.39, 4.17, 0.46], ["Si", -8.65, 5.8, 3.25], ["Si", -16.4, 5.81, -11.61], ["Si", -6.81, 4.15, 2.32], ["Si", -9.4, 7.46, -5.1], ["Si", -8.67, 9.11, -2.31], ["Si", -16.39, 2.5, -6.03], ["Si", -6.81, 7.47, -3.25], ["Si", -9.38, 7.46, 0.46], ["Si", -18.96, 2.49, -2.32], ["Si", -16.41, 2.49, -0.48], ["Si", -17.12, 0.83, -3.25], ["Si", -9.4, 10.77, -5.12], ["Si", -19.01, 5.8, -7.87], ["Si", -16.39, 5.81, -6.02], ["Si", -4.24, 0.83, -5.11], ["Si", -3.51, 2.49, -2.32], ["Si", -11.24, -4.14, -6.04], ["Si", -1.65, 0.85, -3.23], ["Si", -4.22, 0.83, 0.47], ["Si", -13.8, 2.5, -13.46], ["Si", -11.25, 2.5, -11.62], ["Si", -11.96, 0.84, -14.4], ["Si", -4.22, 4.13, -10.69], ["Si", -3.49, 5.8, -7.89], ["Si", -11.23, -0.83, -11.61], ["Si", -1.65, 4.15, -8.82], ["Si", -4.23, 4.15, -5.1], ["Si", -13.81, -0.83, -7.89], ["Si", -11.24, -0.84, -6.02], ["Si", -11.96, -2.49, -8.82], ["Si", -14.53, -2.47, -5.12], ["Si", -13.81, -0.83, -2.32], ["Si", -11.24, 5.8, -11.6], ["Si", -11.97, -2.48, -3.25], ["Si", -14.52, 0.82, -10.68], ["Si", -13.8, 2.49, -7.89], ["Si", -11.24, 2.48, -6.06], ["Si", -11.97, 0.82, -8.83], ["Si", -9.4, -5.79, -5.11], ["Si", -8.68, 2.51, -13.45], ["Si", -6.07, 2.49, -11.61], ["Si", -9.4, -2.49, -10.66], ["Si", -8.66, -0.83, -7.9], ["Si", -6.08, -0.83, -6.04], ["Si", -17.13, 4.15, -3.27], ["Ni", -15.42, 0.83, -1.75], ["Ni", -12.93, 2.48, -4.54], ["Ni", -10.38, 2.49, -3.87], ["Ni", -12.84, 0.83, -1.05], ["Ni", -15.39, 7.45, -7.28], ["Ni", -12.89, 2.44, 1.05], ["Ni", -10.35, 2.48, 1.73], ["Ni", -12.83, 7.47, -6.61], ["Ni", -15.39, 4.15, -7.28], ["Ni", -12.93, 5.82, -10.1], ["Ni", -10.36, 5.81, -9.4], ["Ni", -12.84, 4.15, -6.61], ["Ni", -15.43, 4.14, -1.78], ["Ni", -12.94, 5.81, -4.53], ["Ni", -10.36, 5.81, -3.83], ["Ni", -12.8, 4.14, -1.09], ["Ni", -5.1, 4.14, -12.89], ["Ni", -12.91, 5.85, 1.06], ["Ni", -10.35, 5.81, 1.74], ["Ni", -12.83, 10.78, -6.63], ["Ni", -5.1, 0.83, -7.31], ["Ni", -12.93, 9.12, -4.53], ["Ni", -10.36, 9.12, -3.83], ["Ni", -12.84, 7.47, -1.05], ["Ni", -10.27, 4.17, -12.89], ["Ni", -7.78, -0.84, -4.52], ["Ni", -5.22, -0.79, -3.81], ["Ni", -7.68, 4.14, -12.19], ["Ni", -10.29, 0.79, -7.3], ["Ni", -7.76, 2.5, -10.12], ["Ni", -5.2, 2.5, -9.4], ["Ni", -7.66, 0.79, -6.6], ["Ni", -10.29, 0.78, -1.73], ["Ni", -7.76, 2.49, -4.55], ["Ni", -5.2, 2.49, -3.83], ["Ni", -7.66, 0.78, -1.02], ["Ni", -10.26, 7.46, -7.31], ["Ni", -7.8, 2.53, 1.02], ["Ni", -5.17, 2.53, 1.73], ["Ni", -7.7, 7.46, -6.6], ["Ni", -10.3, 4.19, -7.3], ["Ni", -7.8, 5.75, -10.12], ["Ni", -5.16, 5.77, -9.42], ["Ni", -7.66, 4.2, -6.59], ["Ni", -10.29, 4.19, -1.73], ["Ni", -7.78, 5.81, -4.52], ["Ni", -5.19, 5.82, -3.83], ["Ni", -7.66, 4.2, -1.03], ["Ni", -10.27, 10.79, -7.32], ["Ni", -7.78, 5.81, 1.05], ["Ni", -15.51, -0.83, -3.83], ["Ni", -7.69, 10.77, -6.62], ["Ni", -10.27, 7.46, -1.74], ["Ni", -7.8, 9.08, -4.55], ["Ni", -15.48, 2.45, -9.41], ["Ni", -7.68, 7.47, -1.04], ["Ni", -10.26, 7.46, 3.83], ["Ni", -18.09, 2.48, -4.53], ["Ni", -15.51, 2.48, -3.83], ["Ni", -18.0, 0.83, -1.05], ["Ni", -10.27, 10.77, -1.74], ["Ni", -18.14, 5.8, -10.15], ["Ni", -15.45, 5.81, -9.43], ["Ni", -18.02, 4.15, -6.59], ["Ni", -5.11, 0.84, -1.73], ["Ni", -2.63, 2.49, -4.52], ["Ni", -10.36, -4.14, -9.39], ["Ni", -2.53, 0.84, -1.04], ["Ni", -5.07, 7.47, -7.29], ["Ni", -12.93, -4.14, -4.53], ["Ni", -10.36, -4.14, -3.83], ["Ni", -12.83, 0.83, -12.19], ["Ni", -5.1, 4.15, -7.31], ["Ni", -2.62, 5.81, -10.1], ["Ni", -10.37, -0.83, -14.97], ["Ni", -2.53, 4.14, -6.61], ["Ni", -5.11, 4.15, -1.74], ["Ni", -12.93, -0.84, -10.1], ["Ni", -10.36, -0.83, -9.4], ["Ni", -12.84, -2.49, -6.62], ["Ni", -15.42, 4.15, -12.88], ["Ni", -12.94, -0.82, -4.53], ["Ni", -10.36, -0.82, -3.83], ["Ni", -12.84, 4.16, -12.19], ["Ni", -15.41, 0.84, -7.31], ["Ni", -12.93, 2.49, -10.1], ["Ni", -10.4, 2.49, -9.43], ["Ni", -12.85, 0.83, -6.62], ["Ni", -10.27, 0.84, -12.88], ["Ni", -7.81, -4.1, -4.55], ["Ni", -15.5, 2.48, 1.75], ["Ni", -7.71, 0.83, -12.16], ["Ni", -10.26, -2.48, -7.31], ["Ni", -7.79, -0.82, -10.09], ["Ni", -15.51, 5.8, -3.83], ["Ni", -7.69, -2.48, -6.62], ["Ge", -14.5, 4.15, 0.47], ["Ge", -8.68, 2.49, -7.87], ["Ge", -8.67, 2.49, -2.29], ["Ge", -6.79, 7.47, -8.85], ["Ge", -17.1, 4.15, -8.84], ["Ge", -17.12, 7.46, -8.84]]}, "notes_on_the_results": {"doubts": ["In r²SCAN, PBEsol and LDA a higher range of η moves the value by over 20%.", "The perfect crystal should give zero, but gives 0.92 µΩ·cm in r²SCAN, 0.95 µΩ·cm in PBEsol and 0.94 µΩ·cm in LDA, as the fit can take low transitions between a crystal's own bands for scattering. So the method may not resolve this value, which could be much too high."]}, "run_times": ["relaxations with the learned potential PET-MAD, and not DFT, 4 runs (192 atoms): 31 to 726 s each on 4 vCPUs (AMD EPYC, Intel Xeon).", "PBEsol test for moments, in VASP, 4 runs (192 atoms): 812 to 1,154 s each on 32 vCPUs (AMD EPYC).", "PBEsol relaxation, in VASP, 4 runs (192 atoms): 1,155 to 1,634 s each on 32 vCPUs (AMD EPYC).", "r²SCAN single point with optical matrix elements, in VASP, 6 runs (192 atoms): 1,381 to 2,698 s each on 32 vCPUs (AMD EPYC, Intel Xeon).", "PBEsol single point with optical matrix elements, in VASP, 6 runs (192 atoms): 856 to 2,023 s each on 32 vCPUs (AMD EPYC, Intel Xeon).", "LDA single point with optical matrix elements, in VASP, 6 runs (192 atoms): 868 to 1,533 s each on 32 vCPUs (AMD EPYC, Intel Xeon)."]}